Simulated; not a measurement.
{"formula": "Ca2LaBiN", "space_group": "P4/mmm", "property": "orbital make-up of the electronic states", "method": {"name": "r²SCAN+rVV10, with Löwdin's projections of the states", "program": "our DFT code", "known_error": "In our tests on 61 crystals, our DFT code and VASP agreed within 0.05 eV on a centre and 1 point on a share nine times in ten, but another choice of orbitals often changes a share by 10 to 60% of itself, and typically moves a centre by 0.1 eV, or by 0.3 for an early metal's d and 0.7 for a metal's p."}, "notes": ["Our DFT code projects the states on free atoms' orbitals, made orthogonal by Löwdin's method, and our own script averages over energy, so counts and shares are approximate.", "A shell's centre is the mean energy of the middle 80% of its filled states, over all its element's atoms, and its marks are the means around their 10% and 90% points. Its count includes its share of the bonds, so a formally empty shell has one too.", "What a shell has below the lowest energy that is counted, as in the 2s bands of N, O and F, is left out, so its count can be short.", "Energies are from the Fermi level, and states are counted down to −12 eV, or −17 for Bi 6s. A shell may have gaps between its marks, so its centre is a mean and needn't be a level. Weight in a distant band can pull a mark far out, and the centre too.", "Densities of states are of both spins, and are converged to about 5%, except beside narrow peaks and in dips. Those at the Fermi level are averaged over about 0.1 eV, so beside a steep edge they take in its tail.", "The rest of the states lies in shells that aren't named, such as most elements' outer s, or in no orbital, as between the atoms. Most metals' empty p shells aren't projected on, so their neighbours' counts and shares take in part of that weight.", "The empty d shell of Ca is projected on for the shares, and not for the counts.", "The d shells of Ca and La are wide enough to take in part of the neighbours' states, so their weight in the filled states and at the Fermi level can be too high.", "The f shell of La is empty in the free atom, so its count is mixed in from other states, and its weight in the filled states and at the Fermi level depends much on the projection.", "These states are calculated without spin–orbit coupling, which would split Bi 6p."], "values": {"filled_shells": {"La 5d": {"electrons_per_atom": 2.2, "centre_eV": -2.91, "lower_mark_eV": -5.9, "upper_mark_eV": -0.2}, "La 4f": {"electrons_per_atom": 0.2, "centre_eV": -2.64, "lower_mark_eV": -3.9, "upper_mark_eV": -0.6}, "Bi 6s": {"electrons_per_atom": 1.7, "centre_eV": -11.72, "lower_mark_eV": -11.9, "upper_mark_eV": -11.6}, "Bi 6p": {"electrons_per_atom": 4.3, "centre_eV": -3.3, "lower_mark_eV": -4.4, "upper_mark_eV": -2.7}, "N 2p": {"electrons_per_atom": 4.5, "centre_eV": -3.48, "lower_mark_eV": -4.5, "upper_mark_eV": -2.4}}, "states_at_the_fermi_level_per_eV_per_atom": 0.45, "mean_states_per_eV_per_atom_in_ranges_from_the_fermi_level": {"−1.5 to 0 eV": 0.13, "−0.3 to 0 eV": 0.34, "0 to 0.3 eV": 0.57, "0 to 1.5 eV": 1.09}, "shares_at_the_fermi_level_percent": {"La 5d": 46, "Ca 3d": 39, "La 4f": 3, "Bi 6p": 2, "N 2p": 1, "Bi 6s": 1, "the rest": 7}, "states_at_the_fermi_level_per_eV_per_atom_of_its_element": {"Ca 3d": 0.44, "La 5d": 1.03, "La 4f": 0.077, "Bi 6s": 0.019, "Bi 6p": 0.052, "N 2p": 0.026}}, "structure": {"cell": {"a": 4.929, "c": 5.022}, "sites": [["Ca", "2e", 0, 0.5, 0.5], ["La", "1a", 0, 0, 0], ["Bi", "1c", 0.5, 0.5, 0], ["N", "1b", 0, 0, 0.5]], "relaxed_in": "r²SCAN+rVV10", "starting_structure": "a calculated one from the Alexandria database"}, "ground_state": {"method": "r²SCAN+rVV10", "program": "our DFT code", "energy_above_hull_meV_per_atom": 59, "magnetic_order": "none"}, "notes_on_the_results": {"notes": ["Within 1.5 eV of the Fermi level the density of states, per eV and atom and averaged over about 0.1 eV, is highest (1.57) at +1.30 eV. Within 1.5 eV of the Fermi level it is lowest (0.009) at the lower end of that range."]}, "run_times": {"this_property": ["Our DFT code, r²SCAN+rVV10 single point with density of states, 2 runs (5 atoms, 7×7×7 k-mesh, 13×13×13 k-mesh for the density of states): 24 to 25 s each on 4 vCPUs (AMD EPYC).", "Of these, the runs added for the analysis of the shells (methods run: r²SCAN+rVV10) used 1.7 vCPU-minutes.", "Of these, the runs added for the analysis of the Fermi level (methods run: r²SCAN+rVV10) used 96 vCPU-seconds.", "A calculation may also rest on runs that weren't added for it."]}}